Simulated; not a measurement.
{"formula": "CaMgAg2Al2", "space_group": "P-3m1", "property": "Bader charges", "method": {"name": "r²SCAN, with Bader's analysis of the density", "program": "our DFT code", "known_error": "In our tests on over 100 crystals, our DFT code's and VASP's mean charges of an element differed by 0.01 e in the median, and by about 0.3 e at most, in perchlorates, where our DFT code's match a calculation with all the electrons."}, "notes": ["A Bader charge is not an oxidation state: in a salt it's usually smaller, and in an alloy it also counts how the atoms share the space.", "Our own script averages the atoms' charges, and gives any maximum of the density on a bond between two like atoms of a non-metal or metalloid to those atoms.", "Electrons between the atoms, as in an electride, count as an atom's unless the density has a maximum there."], "values": {"mean_charges_e": {"Ca": 1.41, "Mg": 1.57, "Ag": -1.99, "Al": 0.49}, "mean_basin_volumes_Å3": {"Ca": 15.4, "Mg": 6.2, "Ag": 33.1, "Al": 18.9}}, "structure": {"cell": {"a": 4.508, "c": 7.138}, "sites": [["Ca", "1a", 0, 0, 0], ["Mg", "1b", 0, 0, 0.5], ["Ag", "2d", "1/3", "2/3", 0.3054], ["Al", "2d", "1/3", "2/3", 0.7033]], "relaxed_in": "r²SCAN", "starting_structure": "a calculated one from the Alexandria database"}, "ground_state": {"method": "r²SCAN", "program": "our DFT code", "energy_above_hull_meV_per_atom": 69, "magnetic_order": "none"}, "run_times": {"this_property": ["Our DFT code, r²SCAN single point with Bader charges (6 atoms, 847 k-points): 13 s on 4 vCPUs (AMD EPYC)."]}}